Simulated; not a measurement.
{"material": "amorphous Si₇₈P₁₂La₁₀ oxide", "nominal_atomic_percent": {"La": 3.32, "O": 66.78, "P": 3.99, "Si": 25.91}, "how_its_cells_were_made": "The learned potential PET-MAD-S 1.6 cooled 6 melts of about 100 atoms (starting temperature 3700 to 4500 K) at 81 to 98 K/ps, with its pressure corrected to DFT's, to 45% of their starting temperature, and then to 300 K in a few ps. VASP, in r²SCAN+rVV10 without spin, then relaxed each glass's atoms and volume at 0 K. Springs kept the hot anions from pairing. So fast a quench leaves more disorder than a real glass has, and the composition may really crystallise or unmix.", "cell": "Number 4 of 6. One cell's values scatter about the glass's.", "atoms_in_the_cell": {"La": 4, "O": 68, "P": 4, "Si": 26}, "structure": {"method": "A learned potential's quench, last relaxed in r²SCAN+rVV10 by our DFT code.", "cubic_cell_side_angstrom": 11.411, "positions_angstrom": {"La": [[0.94, 2.01, 8.86], [11.38, 5.11, 0.65], [5.82, 4.95, 7.4], [1.63, 7.45, 7.93]], "O": [[5.74, 9.13, 9.69], [8.98, 1.1, 0.66], [8.11, 8.64, 6.84], [6.58, 2.43, 1.78], [9.1, 3.97, 9.01], [9.9, 10.1, 0.51], [1.55, 4.05, 1.88], [8.4, 6.47, 5.34], [8.3, 2.44, 3.57], [9.81, 8.6, 3.3], [7.64, 3.87, 6.79], [2.91, 9.38, 2.39], [11.39, 8.97, 7.13], [10.81, 2.93, 10.84], [9.95, 2.4, 7.14], [2.14, 4.3, 4.44], [1.93, 11.29, 4.21], [7.81, 1.78, 8.4], [7.51, 3.44, 10.85], [8.08, 10.02, 9.07], [3.55, 1.23, 5.63], [3.8, 3.71, 6.47], [6.55, 4.24, 3.55], [3.01, 1.66, 8.18], [4.87, 2.95, 11.23], [7.12, 5.44, 9.36], [5.5, 9.23, 2.33], [2.95, 2.1, 3.17], [0.15, 0.73, 0.48], [0.02, 6.92, 2.07], [7.44, 8.8, 4.33], [5.61, 6.67, 2.85], [6.03, 7.3, 6.03], [5.5, 7.56, 0.34], [0.87, 8.79, 3.94], [6.12, 4.89, 1.09], [7.7, 8.0, 1.84], [0.98, 3.03, 6.77], [1.87, 5.63, 6.79], [3.65, 9.47, 11.26], [7.24, 10.59, 0.03], [4.04, 5.96, 5.37], [11.12, 10.72, 5.32], [2.46, 3.08, 10.43], [6.99, 11.13, 6.97], [4.36, 11.19, 3.59], [10.75, 2.62, 4.6], [5.93, 1.87, 4.2], [10.95, 6.74, 4.69], [11.3, 10.83, 2.65], [1.09, 9.63, 0.53], [3.73, 7.31, 9.83], [4.38, 4.23, 9.13], [0.54, 11.37, 7.66], [9.6, 10.79, 7.14], [9.56, 4.76, 3.6], [2.53, 7.34, 0.76], [5.45, 1.98, 7.3], [4.22, 8.63, 4.54], [3.61, 7.98, 7.02], [10.32, 4.72, 6.13], [5.99, 0.27, 9.34], [8.22, 10.55, 2.43], [3.59, 5.1, 11.31], [10.37, 2.85, 1.96], [4.06, 4.43, 2.71], [1.37, 6.15, 10.12], [9.1, 5.41, 11.05]], "P": [[11.1, 10.43, 6.86], [3.78, 3.79, 10.44], [6.78, 2.68, 3.35], [8.21, 4.68, 10.09]], "Si": [[6.75, 10.38, 9.92], [9.78, 5.68, 4.95], [6.28, 3.41, 0.49], [5.5, 5.09, 2.59], [8.17, 10.12, 7.46], [10.97, 3.21, 6.12], [6.5, 0.95, 7.95], [8.31, 9.02, 2.97], [4.25, 9.63, 3.27], [2.76, 6.43, 10.85], [11.35, 10.63, 1.05], [4.4, 7.54, 5.71], [7.52, 7.81, 5.59], [11.17, 7.71, 3.41], [8.59, 3.03, 7.75], [3.24, 0.83, 4.12], [4.69, 8.39, 10.62], [0.64, 10.39, 4.02], [2.83, 4.87, 5.78], [8.56, 10.96, 0.9], [3.85, 2.1, 6.93], [10.42, 1.92, 0.58], [6.09, 7.83, 1.81], [2.62, 3.7, 3.0], [2.51, 8.97, 0.91], [9.77, 3.15, 3.43]]}}, "density": {"method": "The volume that VASP's r²SCAN+rVV10 gave after the learned potential's quench.", "known_error": "It was 4% from the measured density (root mean square) in 45 oxide glasses and dense films.", "g_per_cm3": 2.79}, "thermal_conductivity": {"method": "Calculated by the harmonic theory of Allen and Feldman, in r²SCAN+rVV10 without spin, by our plane-wave PAW DFT code. That relaxed the cell's atoms again at its volume, to 0.003 eV/Å, and found its force constants by perturbation theory, at 500 eV and Γ. They were interpolated to 4×4×4 wavevectors, with the long-ranged forces of the Born charges. A mode's diffusivity sums its couplings to the others by the heat flux, and we gave that sum's delta function a Gaussian's standard deviation of 1.4 meV, which is four spacings of the lower half of the modes. The modes have Bose–Einstein statistics, and the structure is frozen at every temperature. Anharmonicity, the long free paths of sound waves, any electrons' heat and a film's interfaces are left out.", "known_error": "It usually reads low, and it failed its check on films. For about 55 bulk oxide glasses at room temperature, it gave a median 0.8 of the measured value, and 0.65 to 1.1 for eight in ten. About a quarter of those were measured as diffusivities, which we multiplied by our own heat capacities. For 19 oxide and nitride films the median was 0.8 too, but that range was 0.5 to 1.6, and it predicted the changes between one laboratory's films no better than assuming none. In–Zn and In–Ga–Zn oxides read 0.45 to 0.75, and no oxide of Hf or Zr could be checked. Other temperatures are nearly unchecked, and the cold values can be much lower still, as Si₃N₄'s was at 100 K.", "at_300_k_w_per_m_k": 0.703, "along_x_y_and_z_at_300_k_w_per_m_k": [0.756, 0.738, 0.616], "by_temperature_w_per_m_k": {"100 K": 0.369, "150 K": 0.496, "200 K": 0.586, "250 K": 0.652, "300 K": 0.703, "400 K": 0.777, "500 K": 0.826, "600 K": 0.859}}, "dielectric_response": {"method": "Perturbation theory in r²SCAN+rVV10 by our DFT code, on a shifted 2×2×2 mesh, with the ions' part from the harmonic modes at Γ. One soft mode can dominate that part in a cell.", "known_error": "These weren't themselves checked against measurements. In 356 oxide cells both constants were a median 2% above those of a method in VASP, whose static constant erred by about 25% against measured oxides. That one was 1.6 to 1.8 times too high for five of nine films with much La or Zr, and only 0.4 to 0.6 of the four highest measured constants, those of Nb₂O₅, SrTa₂O₆, LaLuO₃ and a bismuth borate.", "electronic_dielectric_constant": 2.39, "static_dielectric_constant": 5.31, "mean_born_charges_e": {"La": 3.83, "O": -1.68, "P": 3.55, "Si": 3.25}}, "run_times": ["r²SCAN+rVV10 relaxation, perturbation theory with a field and Allen–Feldman sums in our DFT code (102 atoms): 486 s on 16 vCPUs (AMD EPYC)."]}